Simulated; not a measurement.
{"formula": "LiScNiPb", "space_group": "F-43m", "property": "effective masses", "method": {"name": "r²SCAN without spin–orbit coupling or phonons, as the bare bands' conductivity masses, averaged over each edge's carriers at 300 K", "program": "The DFT code and BoltzTraP2 26.3.1", "known_error": "We have no test on the edges of a gap that may lie between d levels, whose masses depend strongly on the functional."}, "notes": ["The distance to the next band is the least at one k-point, among the states within 0.1 eV of the edge.", "Coordinates of k are in the reciprocal axes of the conventional cell.", "The remaining notes are on the crystal's structure and ground state.", "Without spin–orbit coupling, the gap in r²SCAN of a compound of Pb, Bi or Po can be far wider than the real one, as it is in PbTe and Bi₂Te₃."], "caution": "Some of these results are doubtful; see the notes after them.", "structure": {"cell": {"a": 6.382}, "sites": [["Li", "4a", 0, 0, 0], ["Sc", "4c", 0.25, 0.25, 0.25], ["Ni", "4b", 0.5, 0.5, 0.5], ["Pb", "4d", 0.75, 0.75, 0.75]], "relaxed_in": "r²SCAN", "starting_structure": "a calculated one from the Open Quantum Materials Database"}, "values": {"electron_mass_mₑ": 0.95, "electron_density_of_states_mass_mₑ": 5.1, "effective_density_of_conduction_states_at_300_K_per_cm3": 2.9e+20, "conduction_bottom_at": "X", "distance_to_the_next_conduction_band_eV": 1.4, "hole_mass_mₑ": 0.38, "hole_density_of_states_mass_mₑ": 2.3, "effective_density_of_valence_states_at_300_K_per_cm3": 8.5e+19, "valence_top_at": "near k = (0.21, 0.21, 0)", "distance_to_the_next_valence_band_eV": 0.0}, "ground_state": {"method": "r²SCAN", "program": "dft", "energy_above_hull_meV_per_atom": 20, "magnetic_order": "none"}, "notes_on_the_results": {"notes": ["HSE06 puts the conduction bottom near k = (0.67, 0, 0), so the electrons' masses may differ from these."]}, "run_times": {"this_property": ["r²SCAN single point with band energies, 7 runs (4 atoms, 7×7×7 k-mesh): from 5 s (bands at 2 k-points) to 19 s (bands at 320 k-points) on 4 vCPUs (Intel Xeon), summing to 75 s.", "BoltzTraP2, band interpolation and Boltzmann transport (4 atoms, 4 bands, 625 irreducible k-points): 31 s on 4 vCPUs (AMD EPYC).", "Together these used 7.1 vCPU-minutes."]}}